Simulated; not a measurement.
{"formula": "Cs2Hg3I8", "space_group": "Cm", "property": "band gap", "method": {"name": "HSE06, without phonons or spin–orbit coupling, but for the values that name the coupling", "program": "dft", "known_error": "In our tests on 150 semiconductors to which it gave 1 to 4 eV, HSE06 missed the measured gap by 0.3 eV on average, and was up to about 1 eV too narrow in ionic ones."}, "notes": ["The change that spin–orbit coupling makes to the gap is from HSE06 made self-consistent with it.", "In our tests on 16 gaps under 4 eV, HSE06 with the coupling was 0.2 eV narrower than measured on average, and it can be 1 eV narrower in an ionic crystal."], "values": {"band_gap_eV": 2.61, "gap_type": "direct", "valence_top_at": "Γ", "conduction_bottom_at": "Γ", "least_direct_gap_eV": 2.61, "band_gap_with_spin_orbit_eV": 2.31, "least_direct_gap_with_spin_orbit_eV": 2.31}, "structure": {"cell": {"a": 7.37, "b": 21.858, "c": 7.665, "beta": 110.16}, "sites": [["Cs", "4b", 0, 0.1309, 0], ["Hg", "2a", 0.2257, 0, 0.5516], ["Hg", "4b", 0.3784, 0.1942, 0.6405], ["I", "2a", 0.3204, 0, 0.9272], ["I", "2a", 0.8759, 0, 0.2753], ["I", "4b", 0.0101, 0.3067, 1.0202], ["I", "4b", 0.4606, 0.3086, 0.4961], ["I", "4b", 0.4777, 0.0943, 0.4646]], "relaxed_in": "r²SCAN+rVV10", "starting_structure": "a calculated one from the Materials Project"}, "ground_state": {"method": "r²SCAN+rVV10", "program": "dft", "energy_above_hull_meV_per_atom": 0, "band_gap_eV": 2.03, "band_gap_with_spin_orbit_eV": 1.77, "magnetic_order": "none"}, "run_times": {"this_property": ["HSE06 single point with band energies (13 atoms, 20 k-points, bands at 4 k-points): 94 s on 32 vCPUs (AMD EPYC).", "HSE06 single point with band energies (13 atoms, 12 k-points, bands at 1 k-point): 47 s on 16 vCPUs (AMD EPYC).", "HSE06+SOC single point with band energies (13 atoms, 12 k-points, bands at 1 k-point): 3.8 min on 32 vCPUs (AMD EPYC).", "Together these used 3.1 vCPU-hours."]}}